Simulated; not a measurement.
{"formula": "BaCa(CO3)2", "space_group": "P2_1/m", "property": "point defect", "of": {"defect": "interstitial O"}, "method": {"name": "HSE06 supercell at one k-point, with the atoms held where r²SCAN left them after a search in PBEsol, and corrected for its size", "program": "VASP 6.6.1, with our DFT code for the band gap and the permittivities, and pydefect 0.10.1 for the correction", "known_error": "This sort of defect wasn't checked systematically, but donors' levels deeper than 0.1 eV were 0.3 eV from measured ones on average, and anion vacancies' 0.5 eV."}, "notes": ["Charges from 0 to −2 were calculated, in a supercell of 80 atoms whose images lie 10.3 Å apart. There, at one mean-value k-point, away from Γ, VASP relaxed nine defect structures with PBEsol, and then, with r²SCAN, the best at each charge that the defect held. A relaxation stops, often at its first step in the second functional, once it is predicted to gain under 4 meV more in the first or 8 meV in the second, and that gain is counted. One that runs out of steps may have up to 50 meV left. The size correction (after Kumagai and Oba) uses a static permittivity of 7.4 to 9.6 by axis.", "Only its likeliest places were calculated, so a lower one may have been missed. Only the nearest neighbours are listed, so longer bonds may be left out.", "The remaining notes are on the crystal's structure and ground state.", "The gap in r²SCAN is typically 20 to 30% too narrow, by our tests."], "caution": "Some of these results are doubtful; see the notes after them.", "structure": {"cell": {"a": 6.541, "b": 5.249, "c": 8.094, "beta": 106.21}, "sites": [["Ba", "2e", 0.2102, 0.25, 0.3518], ["Ca", "2e", 0.3038, 0.25, 0.8767], ["C", "2e", 0.7478, 0.25, 0.399], ["C", "2e", 0.7531, 0.25, 0.8854], ["O", "2e", 0.64, 0.25, 0.5085], ["O", "2e", 0.9374, 0.25, 0.8638], ["O", "4f", 0.1923, 0.5382, 0.6538], ["O", "4f", 0.3475, 0.5394, 0.1064]], "relaxed_in": "r²SCAN", "starting_structure": "a measured one from the Crystallography Open Database"}, "values": {"host_band_gap_eV": 6.72, "stable_charges": [0, -2], "further_charges_may_be_stable": true, "transition_levels": [{"charges": "0/-2", "above_valence_band_eV": 2.43, "below_conduction_band_eV": 4.29}]}, "ground_state": {"method": "r²SCAN", "program": "our DFT code", "energy_above_hull_meV_per_atom": 0, "magnetic_order": "none"}, "notes_on_the_results": {"notes": ["VASP then ran HSE06 on three of the defect's structures and on the perfect cell, with the atoms held. Those are the states that were stable in r²SCAN or might become so, and the hybrid hasn't tested any other charge. The valence-band top is the perfect cell's highest level, moved by r²SCAN's step from its k-point to the true top, and the gap of 6.7 eV is HSE06's by our DFT code.", "As the Fermi level rises through the gap, the defect's charge goes from 0 to −2. (0/−2) lies 2.43 eV above the valence-band top and 4.29 eV below the conduction-band bottom. It takes more than one electron at once, but there the charge −1 lies 0.08 eV higher, so near that a negative U isn't shown. No positive state was found to be stable in the gap.", "Counting from the valence-band top, the study from r²SCAN's energies, in the same gap, has (0/−1) at 2.28 eV; (−1/−2) at 2.38 eV.", "At a charge of −2, it has 1 C at 1.38 Å. At a charge of 0, it has 1 C at 1.36 Å and 1 O at 1.46 Å, and 2 O atoms have moved 0.7 to 0.8 Å away from it.", "No run was made at a positive charge, since the search stops where PBEsol shows no level of the defect's own for more holes, so such a state isn't ruled out.", "HSE06 often makes so wide a gap too narrow, by a few tenths of an eV or, in the widest, by over 2 eV, so levels may lie further from one edge or both than is given, and one just inside the true gap may be missed."]}, "run_times": {"this_property": ["Our DFT code, r²SCAN single point (20 atoms, 36 k-points): 9 s on 4 vCPUs (AMD EPYC).", "Our DFT code, HSE06 single point with band energies (20 atoms, 24 k-points, bands at 2 k-points): 53 s on 16 vCPUs (AMD EPYC).", "Our DFT code, r²SCAN single point with band energies (20 atoms, 72 k-points, bands at 4 k-points): 15 s on 4 vCPUs (AMD EPYC).", "Our DFT code, r²SCAN DFPT Γ-point phonons, permittivity and Born charges with their ground state (20 atoms, 36 k-points, further k-points of its own for the field's response): 36 s on 16 vCPUs (AMD EPYC).", "pydefect, finite-size charge corrections, 9 runs: 2 to 3 s each on 4 vCPUs, summing to 20 s.", "Its runs, timed or not, include those on the perfect crystal, and the semilocal search for the defect's structures."]}}